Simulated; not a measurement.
{"step": "(Cp)* → cyclo[CCHCHCHCH]* + H*", "covered_by": "O*, 10 in the cell, or 9.9 a nm²", "abbreviations": {"Cp": "cyclopentadienyl, C5H5"}, "face": "Rh(111)", "about": "Part of a network of reactions for the thermal atomic layer deposition of Rh on itself. The slab was cut from the crystal at rev-vdW-DF2's lattice (a = 3.811 Å), and is 6.6 Å thick, with its lowest 50% of atoms held. In rev-vdW-DF2's tests of this slab with Cl, CO and an adatom, a finer k-mesh than the energies' moved an energy of adsorption by up to 0.01 eV (0.6%), a wider cell (where the site was the same) by 0.04 eV (2.1%), and more held layers by 0.06 eV (3.0%), where the percentages are of those energies' mean size. The clean slab has no moment in rev-vdW-DF2, but r²SCAN+rVV10 has a magnetic state that is 3 meV an atom lower, which isn't used.", "method": "Plane-wave PAW DFT in our DFT code. rev-vdW-DF2 made the structures and vibrations, from starts that learned potentials proposed, and r²SCAN+rVV10, optB88-vdW and RPBE are single points on those structures. optB88-vdW is close kin to rev-vdW-DF2, so their agreement shows little. RPBE has no dispersion, so it binds large fragments too weakly, to the slab and to each other. A star marks what is adsorbed. Energies are electronic, with no zero-point energy unless they say so. PET-MAD ran with D3 dispersion. The slab is Rh64, with its lowest 32 atoms held, in a cell of 1.01 nm² by 22.5 Å, with a dipole correction. Its k-mesh is 2×2 shifted for structures and 3×3 shifted for energies, which are extrapolated from a Gaussian smearing of 0.2 eV. Each energy had a search for lower electronic states. rev-vdW-DF2's also tested for a magnet, and the other methods have spin only where it found one. In a bond or a structure the slab's atoms are marked (s) and the layer's (l), and z is from the slab's highest atom under the layer alone. Atoms count as bonded within 1.22 times the sum of their covalent radii plus 0.1 Å, and hollows of different stacking aren't told apart. Wavenumbers are with the slab held still, so by the reduced mass the stretch of a bond to one of its atoms is too low, by up to about half where that atom is much the lighter. The layer is held still too, so the stretch of a heavy atom's bond to one of its light atoms can be several times too low. The layer's copies are spectators, and whatever the equation names is added to them. Every structure has that same count, which stay whole on the slab but are arranged anew, and its energy is taken against the layer alone, as its own search arranged it, which needn't be the lowest way. What is added can squeeze the spectators into the rest of a small cell, which can cost more than on a wide face at this coverage. Only a metal atom that is added, bare or in a complex, may bond to spectators, and not if one of its ligands is their like. Any other bond to one counts as another species, and so as another step. Whether such a layer would form, or last at a process's temperature, isn't tested here. Each reactant and product is at its lowest found, in a cell of its own with the whole layer.", "the_layer_alone_in_rev-vdW-DF2": {"copies_by_their_bonds": {"O to 3 Rh": 10}}, "search": "The learned potential PET-MAD began 18 scans and 40 guesses with the bonds half made, tried tops in 64 further arrangements of the spectators, and refined the lowest. DFT tried 2 of its lowest paths, and a lower one may exist. Moves between sites, of the spectators too, are taken to be faster than the step.", "known_errors": ["Against 15 barriers of small molecules on Ru, Rh, Ir and NiAl, derived from measurements (three are those of functionals that match molecular beams, one of them RPBE), the mean absolute error was 0.41 eV (46% of the mean size) in rev-vdW-DF2, 0.50 (55%) in r²SCAN+rVV10, 0.35 (39%) in optB88-vdW and 0.16 (18%) in RPBE. On average rev-vdW-DF2 put the 7 from the gas 0.56 eV (77%) too low, the 5 splittings on the surface 0.29 eV (31%) too low and the 3 recombinations 0.28 eV (22%) too high. In rev-vdW-DF2, 29 differences between them of over 0.2 eV (0.87 on average) were 58% off, and 86% had the right sign. So rev-vdW-DF2 missed our pass mark (0.2 eV and 25%, with differences under 50% off and 85% right in sign). RPBE met it. Trends between faces are barely tested. No measured case had a halogen, a precursor or a large ligand, or was on Mo or a silicide.", "That check is of clean faces. Among spectators only two values were checked, water's binding among O on Ru and CO's barrier to burning among O on Rh (with 0.44 of a layer, against the measured 0.5), and the mean absolute error was 0.18 eV (20% of the mean size) in rev-vdW-DF2, 0.33 (37%) in r²SCAN+rVV10, 0.18 (21%) in optB88-vdW and 0.27 (30%) in RPBE. These are too few for a pass.", "A lower arrangement may exist. A fragment that is no step's reactant has seldom had such a start.", "Of 161 random states and tops on covered faces, a search twice as long from another seed found one lower by over 0.1 eV for 29 (18%), by 1.12 eV at most, and only a higher one for 25. It found one for 1 of the 2 that had none.", "In 14 random cases with no spin in the narrower cells, VASP's r²SCAN+rVV10 gave the saddles' heights over their two ends within 0.008 eV of this program's on average (1.0% of their mean size), and 0.04 eV at worst."], "outcome": "The top is a saddle that was converged on DFT's forces, with a negative curvature along its mode. DFT relaxations from its two sides gave the structures before and after it. Those could stop at 0.05 eV/Å, so either may be a shelf and no true minimum.", "top_above_the_reactants_eV": {"covered": {"rev-vdW-DF2": 1.57, "r²SCAN+rVV10": 1.69, "optB88-vdW": 1.58, "RPBE": 1.37, "range": "0.32 eV, 21% of their mean size (0.12 eV without RPBE)"}, "clean": {"rev-vdW-DF2": 1.13, "r²SCAN+rVV10": 1.16, "optB88-vdW": 1.19, "RPBE": 1.19}}, "top_above_the_products_eV": {"covered": {"rev-vdW-DF2": 0.37, "r²SCAN+rVV10": 0.37, "optB88-vdW": 0.32, "RPBE": 0.25, "range": "0.12 eV, 37% of their mean size (0.05 eV without RPBE)"}, "clean": {"rev-vdW-DF2": 0.45, "r²SCAN+rVV10": 0.5, "optB88-vdW": 0.44, "RPBE": 0.44}}, "reaction_energy_eV": {"covered": {"rev-vdW-DF2": 1.2, "r²SCAN+rVV10": 1.32, "optB88-vdW": 1.26, "RPBE": 1.12, "range": "0.20 eV, 16% of their mean size (0.12 eV without RPBE)", "signs": "agree"}, "clean": {"rev-vdW-DF2": 0.69, "r²SCAN+rVV10": 0.66, "optB88-vdW": 0.74, "RPBE": 0.74}}, "rise_of_the_top_from_the_clean_face_eV": {"rev-vdW-DF2": 1.78, "r²SCAN+rVV10": 1.75, "optB88-vdW": 1.7, "RPBE": 1.93, "range": "0.23 eV, 13% of their mean size (0.08 eV without RPBE)", "signs": "agree"}, "rates": {"about": "By transition-state theory, at kT/h over the highest in free energy of the top and the two sides, with no tunnelling, diffusion or count of equivalent paths. Where two fragments meet, a constant is per site, and is to be multiplied by both coverages. The adsorbate's atoms vibrate harmonically on a rigid slab, with imaginary modes and those under 50 cm⁻¹ raised to that, which understates the entropy of what is loosely bound. They leave out the layer's own vibrations and the entropy of its arrangements.", "°C": [200, 300, 400], "forward": {"rev-vdW-DF2_zero_point_change_to_the_top_eV": -0.19, "rev-vdW-DF2_prefactor_over_the_top_at_300_°C_per_s": "2.4e+13", "log10_rate_constant_per_s": {"rev-vdW-DF2": [-1.5, 1.2, 3.1], "r²SCAN+rVV10": [-2.8, 0.1, 2.2], "optB88-vdW": [-1.6, 1.1, 3.0], "RPBE": [0.6, 3.0, 4.6], "range": [3.4, 2.9, 2.4], "range_without_RPBE": [1.3, 1.1, 0.9]}}, "backward": {"rev-vdW-DF2_zero_point_change_to_the_top_eV": -0.04, "rev-vdW-DF2_prefactor_over_the_top_at_300_°C_per_s": "4.8e+13", "log10_rate_constant_per_s": {"rev-vdW-DF2": [10.1, 10.8, 11.3], "r²SCAN+rVV10": [10.0, 10.8, 11.3], "optB88-vdW": [10.6, 11.2, 11.7], "RPBE": [11.3, 11.8, 12.2], "range": [1.3, 1.0, 0.9], "range_without_RPBE": [0.6, 0.4, 0.4]}}}, "in_rev-vdW-DF2": {"apart": {"(Cp)*": "C to 1 Rh (×5)", "cyclo[CCHCHCHCH]*": "C to 3 Rh; C to 1 Rh (×4)", "H*": "H to 3 Rh"}, "along_the_path": {"before": {"eV_against_the_top_on_the_structures_mesh": -1.57, "parting_C5–H6_Å": 1.09, "bonded": "C to 1 Rh (×5)"}, "top": {"eV_against_the_top_on_the_structures_mesh": 0.0, "parting_C5–H6_Å": 1.81, "bonded": "C to 1 Rh (×2); C to 3 Rh; H to 1 Rh"}, "after": {"eV_against_the_top_on_the_structures_mesh": -0.2, "parting_C5–H6_Å": 2.76, "bonded": "C to 1 Rh (×2); C to 3 Rh; H to 3 Rh"}}, "at_the_top": {"bonds_to_the_slab_Å": {"C3–Rh(s)": [2.24], "C5–Rh(s)": [2.02, 2.38, 2.38], "H6–Rh(s)": [1.59], "C7–Rh(s)": [2.23]}, "own_bonds_Å": {"C1–C3": 1.45, "C3–C5": 1.45, "C5–C7": 1.45, "C1–C9": 1.37, "C7–C9": 1.45}, "bader_charge_e": 0.03, "bader_charges_e": {"C1": -0.0, "C3": -0.11, "C5": -0.18, "C7": -0.11, "C9": -0.0}, "work_function_eV": {"the_layer_alone": 6.58, "with_it": 5.61}, "wavenumbers_cm-1": "554i 98 157 162 219 221 352 398 554 574 741 764 787 799 802 907 1010 1013 1052 1091 1138 1262 1266 1341 1457 1938 3092 3093 3129 3145", "to_the_nearest_spectators_Å": ["H8–O(l) 2.15", "H4–O(l) 2.16", "H6–O(l) 2.72"], "structure_Å": "C1 0.00 0.00 2.88; H2 0.64 -0.69 3.43; C3 0.49 1.08 2.05; H4 1.45 1.57 2.23; C5 -0.69 1.76 1.52; H6 -0.68 3.56 1.45; C7 -1.86 1.08 2.05; H8 -2.82 1.57 2.23; C9 -1.37 0.00 2.88; H10 -2.02 -0.69 3.42; Rh(s) 0.64 0.71 -0.15; Rh(s) -0.68 3.03 -0.05; Rh(s) -2.01 0.72 -0.15; O(l) -4.58 2.18 1.13; O(l) 3.21 2.18 1.14; O(l) 1.86 4.50 1.15"}}, "run_times": ["a search for a fragment's layers with the learned potential PET-MAD (84 atoms): 712 s on 16 vCPUs (AMD EPYC).", "anneals by molecular dynamics, and relaxations with a learned potential, and not DFT (74 atoms): 93 s on one shared H100.", "relaxations with a learned potential, and not DFT (74 atoms): 2 s on one shared H100.", "rev-vdW-DF2 relaxation of a slab in our DFT code, 5 runs (74 atoms): 32 to 67 s each on 16 vCPUs (AMD EPYC, Intel Xeon).", "rev-vdW-DF2 single point on a slab in our DFT code, with a search for lower electronic states, 3 runs (74 to 84 atoms): 22 to 348 s each on 16 vCPUs (AMD EPYC).", "a search for a fragment's poses with the learned potential PET-MAD (74 atoms): 224 s on 16 vCPUs (AMD EPYC).", "a search for a step's saddles with the learned potential PET-MAD, 2 runs (74 to 84 atoms): 463 to 1,439 s each on 16 vCPUs (AMD EPYC, Intel Xeon).", "a search for a fragment's poses among spectators with the learned potential PET-MAD (84 atoms): 218 s on 16 vCPUs (AMD EPYC).", "rev-vdW-DF2 search for a saddle and its ends in our DFT code, with the learned potential PET-MAD choosing the steps (84 atoms): 2,133 s on 16 vCPUs (Intel Xeon).", "r²SCAN+rVV10 single point on a slab in our DFT code, with a search for lower electronic states, 2 runs (74 to 84 atoms): 106 to 189 s each on 16 vCPUs (AMD EPYC).", "optB88-vdW single point on a slab in our DFT code, with a search for lower electronic states, 2 runs (74 to 84 atoms): 52 to 60 s each on 16 vCPUs (AMD EPYC).", "RPBE single point on a slab in our DFT code, with a search for lower electronic states, 2 runs (74 to 84 atoms): 33 to 54 s each on 16 vCPUs (AMD EPYC, Intel Xeon).", "rev-vdW-DF2 force constants of an adsorbate by finite differences in our DFT code, 2 runs (84 atoms): 1,302 to 1,367 s each on 16 vCPUs (Intel Xeon)."]}